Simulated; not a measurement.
{"property": "how strain changes a point defect's energies", "host": "rock-salt TiN", "formula": "TiN", "defect": "Ta on a site of Ti", "symbol": "Ta_Ti", "method": "Plane-wave PAW DFT, in a supercell of 128 sites with 6×6×6 k-points, Methfessel–Paxton smearing of 0.2 eV and the defect's own symmetry, at 0 K and without vibrations, dispersion or spin–orbit coupling. It started on that site and was rattled and relaxed, and no other site was searched. PBEsol relaxed the atoms to 0.005 eV/Å without strain, and to 0.01 at each strain of the series. r²SCAN and RPBE each moved the atoms again, without strain. Each method has its own lattice and elastic constants, and its cutoff's middle is 510 eV in PBEsol, 570 eV in r²SCAN and 510 eV in RPBE. Each relaxed cell was searched for lower electronic states of that symmetry. A strained one starts from the unstrained structure and magnetic order, so another form may come lower under strain. Dipoles come from the stress less the perfect supercell's, averaged over the defect's own symmetry.", "known_error": "On about 4×4×4 k-points the main method (PBEsol, or RPBE in Fe, Co and Ni) missed 63 measured volumes of solutes and vacancies in elemental metals by just over 25% of their mean size on average, with every clear sign right, which narrowly fails a mark that was set beforehand. It was worst in iron and for both vacancies that were checked, whose contractions came out about twice the measured ones. No compound was checked. The series' departures from straight lines depend on the k-mesh, and are unsure.", "definitions": "Strain and stress are positive in tension. The conventional cell's a lies along x and its b in the plane of x and y, and tensors are listed as xx, yy, zz, yz, xz and xy. The elastic dipole is minus the formation energy's slope in the strain, with the atoms' chemical potentials fixed. The relaxation volume is that energy's slope in the pressure, where 1 Å³ is 6.24 meV/GPa. It's the crystal's change of volume at a fixed number of sites. An atom's listed neighbours are only its nearest, and may leave out bonds that are over about a tenth longer. Under biaxial strain the crystal is a film on the named plane with a free face, and under uniaxial stress a bar along the named direction with free sides, both by linear elasticity.", "notes": [], "host_crystal": {"space_group": "Fm-3m", "a_b_c_Å": {"PBEsol": [4.204, 4.204, 4.204], "r²SCAN": [4.232, 4.232, 4.232], "RPBE": [4.274, 4.274, 4.274]}, "volume_per_atom_Å3": {"PBEsol": 9.29, "r²SCAN": 9.47, "RPBE": 9.76}, "bulk_modulus_GPa": {"PBEsol": 301, "r²SCAN": 296, "RPBE": 262}, "elastic_constants_in_PBEsol_GPa": {"C11": 644, "C12": 129, "C44": 173}}, "structure_in_PBEsol": {"point_group_within_0.04_Å": "m-3m", "in_words": "One Ta has 6 N at 2.13 Å, and lies on a site of Ti, which in the perfect crystal has 6 neighbours at a mean 2.10 Å.", "nearest_atoms_Å": ["Ta 0.00 0.00 0.00", "N 2.13 0.00 0.00", "N 0.00 0.00 -2.13", "N 0.00 0.00 2.13", "N 0.00 -2.13 0.00", "N 0.00 2.13 0.00", "N -2.13 0.00 0.00"]}, "Bader_charges_and_volumes_in_PBEsol": "Ta +2.04 e and 10.4 Å³; the perfect host's N -1.73 e and 10.8 Å³; the perfect host's Ti +1.73 e and 7.8 Å³", "elastic_dipole_eV": {"PBEsol": [5.2, 5.2, 5.2, 0.0, 0.0, 0.0], "r²SCAN": [5.1, 5.1, 5.1, 0.0, 0.0, 0.0], "RPBE": [4.6, 4.6, 4.6, 0.0, 0.0, 0.0]}, "relaxation_volume_Å3": {"PBEsol": 2.8, "r²SCAN": 2.7, "RPBE": 2.8}, "slopes_of_the_formation_energy": {"meV_per_%_of_biaxial_strain": {"(0 0 1)": {"PBEsol": -83, "r²SCAN": -79, "RPBE": -71}}, "meV_per_%_of_strain_under_uniaxial_stress": {"[1 0 0]": {"PBEsol": -35, "r²SCAN": -32, "RPBE": -29}}}, "agreement_of_the_methods": "Each of the defect's volumes and slopes has 3 methods. Of the 3 that aren't close to zero, they agree on every sign, and their range is a median 15% of the largest size.", "series_in_PBEsol": {"hydrostatic_pressure": {"volume_change_%": [-1.5, 0.0, 1.5], "pressure_GPa": [4.67, 0.0, -4.36], "defect": {"change_in_formation_energy_meV": [81, 0, -76], "mean_distance_from_Ta_to_its_6_nearest_N_Å": [2.118, 2.126, 2.135]}}, "biaxial_strain_on_(0 0 1)": {"strain_%": [-2.0, -1.0, 0.0, 1.0, 2.0], "stress_GPa": [-16.43, -7.69, 0.0, 6.76, 12.67], "volume_change_per_unit_strain": 1.6, "defect": {"change_in_formation_energy_meV": [196, 90, 0, -77, -144], "mean_distance_from_Ta_to_its_6_nearest_N_Å": [2.108, 2.117, 2.126, 2.135, 2.143]}}, "uniaxial_stress_along_[1 0 0]": {"strain_%": [-1.0, 0.0, 1.0], "stress_GPa": [-6.35, 0.0, 5.67], "volume_change_per_unit_strain": 0.67, "defect": {"change_in_formation_energy_meV": [38, 0, -32], "mean_distance_from_Ta_to_its_6_nearest_N_Å": [2.122, 2.126, 2.13]}}}, "run_times": ["PBEsol relaxation, in the DFT code (128 atoms): 28 s on 32 vCPUs (AMD EPYC).", "PBEsol relaxation and search for lower states of the perfect supercell, in the DFT code (128 atoms): 64 s on 32 vCPUs (AMD EPYC).", "PBEsol relaxation and search for lower states, in the DFT code (128 atoms): 298 s on 32 vCPUs (Intel Xeon).", "PBEsol relaxations and searches for lower states under strain of the perfect supercell, in the DFT code, 3 runs (128 atoms): 137 to 483 s each on 32 vCPUs (AMD EPYC).", "PBEsol relaxations and searches for lower states under strain, in the DFT code, 3 runs (128 atoms): 686 to 3,434 s each on 32 vCPUs (AMD EPYC 9755).", "r²SCAN relaxation and search for lower states of the perfect supercell, in the DFT code (128 atoms): 95 s on 32 vCPUs (AMD EPYC).", "r²SCAN relaxation and search for lower states, in the DFT code (128 atoms): 717 s on 32 vCPUs (Intel Xeon).", "RPBE relaxation and search for lower states of the perfect supercell, in the DFT code (128 atoms): 60 s on 32 vCPUs (AMD EPYC).", "RPBE relaxation and search for lower states, in the DFT code (128 atoms): 306 s on 32 vCPUs (AMD EPYC 9755)."]}